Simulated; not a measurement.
{"material": "amorphous Y₀.₆Mg₀.₄O₀.₇₉N₀.₃₄ on 4H-SiC", "family": "amorphous insulators on GaN and silicon carbide", "design": {"channel": "4H-SiC", "host": "Y", "guest": "Mg", "share": 0.4, "nitrogen": 0.3}, "what": "one periodic stack of amorphous Y₀.₆Mg₀.₄O₀.₇₉N₀.₃₄ and 4H-SiC(0001), with two interfaces", "formula": "Mg20Y30C120H24N20O47Si120", "method": "Quenched from the melt with the learned potential PET-MAD, and partly relaxed in r²SCAN with the channel's inner planes held. The barriers use this stack's line-up, HSE06 edges for the channel, and dielectric-dependent PBE0 edges for the vibrating glass. The channel is two mirrored halves, whose backs are capped with hydrogen and face each other across a gap.", "check_against_measurements": {"summary": "Barriers for holes were compared with 18 photoemission values from three groups, mostly of simple oxides on GaN. A change of insulator within one group's values was 0.63 eV off, against 1.03 eV for predicting no change, but among the metal oxides alone it was hardly better than predicting no change. Barriers for electrons failed the same check (1.6 eV off, no better than no change), and oxynitrides, the interface's own dipole and the other properties are unchecked.", "properties": {"barrier for holes": {"bar": "missed, with an error in a change of 0.63 eV, where 0.5 was allowed and predicting no change gives 1.03", "least_change_taken_as_resolved": "0.65 eV"}}, "failed": {"barrier for electrons": "an error in a change of 1.63 eV, against a bar of 0.50 and 1.60 for predicting no change"}}, "known_limit": "Against 12 measured cases on GaN and SiC, ten of this method's conduction edges were within about 0.8 eV, as often high as low. MgO's was about 3 eV too low, and that of an oxide of Al and Ti 1.5 eV too high. So a change in the barrier for electrons between insulators was no better than predicting none.", "caveats": ["By our own rule, a cell is partly crystallised if its cations' strongest Bragg peak is over half a perfect crystal's. Glassy ones have 0.15 to 0.4 of it, and some lie between.", "The hybrid's gaps of these glasses can miss those of real films by about 2 eV either way. Silica's is 9.9 eV against a measured 8.9 (Afanas'ev and Stesmans, 2000), and MgO's barriers on GaN are 2.3 eV for holes and 0.1 for electrons, against a measured 1.2 and 2.8 (Supardan and colleagues, 2019)."], "quench_ps": 13.8, "partly_crystallised": false, "strongest_bragg_peak_of_the_cations": 0.32, "barriers_ev": {"electrons": -1.514, "holes": 1.962}, "r2scan_gap_at_one_k_point_ev": 1.404, "largest_force_left_ev_angstrom": 0.045, "structure_from_learned_potential": {"lattice_angstrom": [[9.228, 5.328, 0.0], [-9.228, 5.328, 0.0], [0.0, 0.0, 46.942]], "sites_fractional": [["Si", 0.0023, 0.4995, 0.5845], ["Si", 0.1585, 0.8328, 0.5861], ["Si", 0.9998, 0.9997, 0.5849], ["Si", 0.1681, 0.3322, 0.583], ["Si", 0.3362, 0.6755, 0.5869], ["Si", 0.3391, 0.1701, 0.587], ["Si", 0.5003, 0.5027, 0.5824], ["Si", 0.6746, 0.8304, 0.5845], ["Si", 0.5018, 0.001, 0.5835], ["Si", 0.6701, 0.3309, 0.5826], ["Si", 0.8282, 0.6563, 0.583], ["Si", 0.8279, 0.1607, 0.5835], ["C", 0.1671, 0.6684, 0.5716], ["C", 0.3324, 0.9992, 0.5719], ["C", 0.1696, 0.1659, 0.5714], ["C", 0.3318, 0.5033, 0.571], ["C", 0.5054, 0.8346, 0.5716], ["C", 0.5024, 0.3348, 0.5707], ["C", 0.6671, 0.6647, 0.5693], ["C", 0.8349, 0.9993, 0.5704], ["C", 0.6658, 0.1639, 0.5692], ["C", 0.8366, 0.4962, 0.5696], ["C", 0.9942, 0.8306, 0.5708], ["C", 0.999, 0.3302, 0.5711], ["Si", 0.167, 0.6673, 0.5311], ["Si", 0.3328, 0.9998, 0.5312], ["Si", 0.1674, 0.1662, 0.5308], ["Si", 0.3327, 0.501, 0.5305], ["Si", 0.5006, 0.8332, 0.5309], ["Si", 0.4999, 0.3331, 0.5305], ["Si", 0.6669, 0.6667, 0.5298], ["Si", 0.8336, 0.9997, 0.5303], ["Si", 0.6662, 0.1658, 0.5297], ["Si", 0.8344, 0.4997, 0.5299], ["Si", 0.9991, 0.833, 0.5306], ["Si", 0.9997, 0.3329, 0.5304], ["C", 0.1667, 0.5, 0.5169], ["C", 0.3333, 0.8333, 0.5169], ["C", 0.1667, 1.0, 0.5169], ["C", 0.3333, 0.3333, 0.5169], ["C", 0.5, 0.6667, 0.5169], ["C", 0.5, 0.1667, 0.5169], ["C", 0.6667, 0.5, 0.5169], ["C", 0.8333, 0.8333, 0.5169], ["C", 0.6667, 1.0, 0.5169], ["C", 0.8333, 0.3333, 0.5169], ["C", 0.0, 0.6667, 0.5169], ["C", 0.0, 0.1667, 0.5169], ["Si", 0.1667, 0.5, 0.4765], ["Si", 0.3333, 0.8333, 0.4765], ["Si", 0.1667, 1.0, 0.4765], ["Si", 0.3333, 0.3333, 0.4765], ["Si", 0.5, 0.6667, 0.4765], ["Si", 0.5, 0.1667, 0.4765], ["Si", 0.6667, 0.5, 0.4765], ["Si", 0.8333, 0.8333, 0.4765], ["Si", 0.6667, 1.0, 0.4765], ["Si", 0.8333, 0.3333, 0.4765], ["Si", 0.0, 0.6667, 0.4765], ["Si", 0.0, 0.1667, 0.4765], ["C", 0.1667, 0.6667, 0.4631], ["C", 0.3333, 0.0, 0.4631], ["C", 0.1667, 0.1667, 0.4631], ["C", 0.3333, 0.5, 0.4631], ["C", 0.5, 0.8333, 0.4631], ["C", 0.5, 0.3333, 0.4631], ["C", 0.6667, 0.6667, 0.4631], ["C", 0.8333, 0.0, 0.4631], ["C", 0.6667, 0.1667, 0.4631], ["C", 0.8333, 0.5, 0.4631], ["C", 0.0, 0.8333, 0.4631], ["C", 0.0, 0.3333, 0.4631], ["Si", 0.1667, 0.6667, 0.4229], ["Si", 0.3333, 0.0, 0.4229], ["Si", 0.1667, 0.1667, 0.4229], ["Si", 0.3333, 0.5, 0.4229], ["Si", 0.5, 0.8333, 0.4229], ["Si", 0.5, 0.3333, 0.4229], ["Si", 0.6667, 0.6667, 0.4229], ["Si", 0.8333, 0.0, 0.4229], ["Si", 0.6667, 0.1667, 0.4229], ["Si", 0.8333, 0.5, 0.4229], ["Si", 0.0, 0.8333, 0.4229], ["Si", 0.0, 0.3333, 0.4229], ["C", 1.0, 0.5, 0.4096], ["C", 0.1667, 0.8333, 0.4096], ["C", 0.0, 0.0, 0.4096], ["C", 0.1667, 0.3333, 0.4096], ["C", 0.3333, 0.6667, 0.4096], ["C", 0.3333, 0.1667, 0.4096], ["C", 0.5, 0.5, 0.4096], ["C", 0.6667, 0.8333, 0.4096], ["C", 0.5, 1.0, 0.4096], ["C", 0.6667, 0.3333, 0.4096], ["C", 0.8333, 0.6667, 0.4096], ["C", 0.8333, 0.1667, 0.4096], ["Si", 1.0, 0.5, 0.3692], ["Si", 0.1667, 0.8333, 0.3692], ["Si", 0.0, 0.0, 0.3692], ["Si", 0.1667, 0.3333, 0.3692], ["Si", 0.3333, 0.6667, 0.3692], ["Si", 0.3333, 0.1667, 0.3692], ["Si", 0.5, 0.5, 0.3692], ["Si", 0.6667, 0.8333, 0.3692], ["Si", 0.5, 1.0, 0.3692], ["Si", 0.6667, 0.3333, 0.3692], ["Si", 0.8333, 0.6667, 0.3692], ["Si", 0.8333, 0.1667, 0.3692], ["C", 0.1667, 0.6667, 0.3558], ["C", 0.3333, 0.0, 0.3558], ["C", 0.1667, 0.1667, 0.3558], ["C", 0.3333, 0.5, 0.3558], ["C", 0.5, 0.8333, 0.3558], ["C", 0.5, 0.3333, 0.3558], ["C", 0.6667, 0.6667, 0.3558], ["C", 0.8333, 0.0, 0.3558], ["C", 0.6667, 0.1667, 0.3558], ["C", 0.8333, 0.5, 0.3558], ["C", 0.0, 0.8333, 0.3558], ["C", 0.0, 0.3333, 0.3558], ["H", 0.1667, 0.6667, 0.333], ["H", 0.3333, 0.0, 0.333], ["H", 0.1667, 0.1667, 0.333], ["H", 0.3333, 0.5, 0.333], ["H", 0.5, 0.8333, 0.333], ["H", 0.5, 0.3333, 0.333], ["H", 0.6667, 0.6667, 0.333], ["H", 0.8333, 0.0, 0.333], ["H", 0.6667, 0.1667, 0.333], ["H", 0.8333, 0.5, 0.333], ["H", 0.0, 0.8333, 0.333], ["H", 0.0, 0.3333, 0.333], ["Si", 0.0017, 0.5055, 0.9994], ["Si", 0.1642, 0.8387, 0.9986], ["Si", 0.9988, 0.0043, 0.9993], ["Si", 0.1648, 0.3351, 0.0006], ["Si", 0.3303, 0.6664, 0.998], ["Si", 0.3335, 0.1693, 0.9997], ["Si", 0.5005, 0.5041, 0.9981], ["Si", 0.6702, 0.8402, 0.0011], ["Si", 0.4981, 0.0001, 0.9996], ["Si", 0.666, 0.3368, 0.998], ["Si", 0.8329, 0.6704, 0.0005], ["Si", 0.8333, 0.1741, 0.0005], ["C", 0.1671, 0.6713, 0.0127], ["C", 0.3333, 0.003, 0.0131], ["C", 0.1664, 0.1683, 0.0129], ["C", 0.3332, 0.502, 0.0128], ["C", 0.4985, 0.8335, 0.0127], ["C", 0.5001, 0.3371, 0.0125], ["C", 0.6656, 0.6697, 0.0132], ["C", 0.8351, 0.0069, 0.0137], ["C", 0.6642, 0.169, 0.0129], ["C", 0.8331, 0.5024, 0.0128], ["C", 0.9983, 0.8378, 0.0135], ["C", 0.0002, 0.3381, 0.0138], ["Si", 0.1668, 0.6674, 0.053], ["Si", 0.3335, 0.0006, 0.0533], ["Si", 0.1667, 0.1667, 0.0534], ["Si", 0.3336, 0.5006, 0.0531], ["Si", 0.4992, 0.833, 0.0533], ["Si", 0.5002, 0.3341, 0.053], ["Si", 0.6661, 0.6667, 0.0535], ["Si", 0.8339, 0.0012, 0.0537], ["Si", 0.6659, 0.1671, 0.0532], ["Si", 0.8334, 0.5002, 0.0532], ["Si", 0.9999, 0.8342, 0.0534], ["Si", 0.0001, 0.3345, 0.0537], ["C", 0.1667, 0.5, 0.0669], ["C", 0.3333, 0.8333, 0.0669], ["C", 0.1667, 1.0, 0.0669], ["C", 0.3333, 0.3333, 0.0669], ["C", 0.5, 0.6667, 0.0669], ["C", 0.5, 0.1667, 0.0669], ["C", 0.6667, 0.5, 0.0669], ["C", 0.8333, 0.8333, 0.0669], ["C", 0.6667, 1.0, 0.0669], ["C", 0.8333, 0.3333, 0.0669], ["C", 0.0, 0.6667, 0.0669], ["C", 0.0, 0.1667, 0.0669], ["Si", 0.1667, 0.5, 0.1073], ["Si", 0.3333, 0.8333, 0.1073], ["Si", 0.1667, 1.0, 0.1073], ["Si", 0.3333, 0.3333, 0.1073], ["Si", 0.5, 0.6667, 0.1073], ["Si", 0.5, 0.1667, 0.1073], ["Si", 0.6667, 0.5, 0.1073], ["Si", 0.8333, 0.8333, 0.1073], ["Si", 0.6667, 1.0, 0.1073], ["Si", 0.8333, 0.3333, 0.1073], ["Si", 0.0, 0.6667, 0.1073], ["Si", 0.0, 0.1667, 0.1073], ["C", 0.1667, 0.6667, 0.1207], ["C", 0.3333, 0.0, 0.1207], ["C", 0.1667, 0.1667, 0.1207], ["C", 0.3333, 0.5, 0.1207], ["C", 0.5, 0.8333, 0.1207], ["C", 0.5, 0.3333, 0.1207], ["C", 0.6667, 0.6667, 0.1207], ["C", 0.8333, 0.0, 0.1207], ["C", 0.6667, 0.1667, 0.1207], ["C", 0.8333, 0.5, 0.1207], ["C", 0.0, 0.8333, 0.1207], ["C", 0.0, 0.3333, 0.1207], ["Si", 0.1667, 0.6667, 0.1609], ["Si", 0.3333, 0.0, 0.1609], ["Si", 0.1667, 0.1667, 0.1609], ["Si", 0.3333, 0.5, 0.1609], ["Si", 0.5, 0.8333, 0.1609], ["Si", 0.5, 0.3333, 0.1609], ["Si", 0.6667, 0.6667, 0.1609], ["Si", 0.8333, 0.0, 0.1609], ["Si", 0.6667, 0.1667, 0.1609], ["Si", 0.8333, 0.5, 0.1609], ["Si", 0.0, 0.8333, 0.1609], ["Si", 0.0, 0.3333, 0.1609], ["C", 1.0, 0.5, 0.1742], ["C", 0.1667, 0.8333, 0.1742], ["C", 0.0, 0.0, 0.1742], ["C", 0.1667, 0.3333, 0.1742], ["C", 0.3333, 0.6667, 0.1742], ["C", 0.3333, 0.1667, 0.1742], ["C", 0.5, 0.5, 0.1742], ["C", 0.6667, 0.8333, 0.1742], ["C", 0.5, 1.0, 0.1742], ["C", 0.6667, 0.3333, 0.1742], ["C", 0.8333, 0.6667, 0.1742], ["C", 0.8333, 0.1667, 0.1742], ["Si", 1.0, 0.5, 0.2145], ["Si", 0.1667, 0.8333, 0.2145], ["Si", 0.0, 0.0, 0.2145], ["Si", 0.1667, 0.3333, 0.2145], ["Si", 0.3333, 0.6667, 0.2145], ["Si", 0.3333, 0.1667, 0.2145], ["Si", 0.5, 0.5, 0.2145], ["Si", 0.6667, 0.8333, 0.2145], ["Si", 0.5, 1.0, 0.2145], ["Si", 0.6667, 0.3333, 0.2145], ["Si", 0.8333, 0.6667, 0.2145], ["Si", 0.8333, 0.1667, 0.2145], ["C", 0.1667, 0.6667, 0.228], ["C", 0.3333, 0.0, 0.228], ["C", 0.1667, 0.1667, 0.228], ["C", 0.3333, 0.5, 0.228], ["C", 0.5, 0.8333, 0.228], ["C", 0.5, 0.3333, 0.228], ["C", 0.6667, 0.6667, 0.228], ["C", 0.8333, 0.0, 0.228], ["C", 0.6667, 0.1667, 0.228], ["C", 0.8333, 0.5, 0.228], ["C", 0.0, 0.8333, 0.228], ["C", 0.0, 0.3333, 0.228], ["H", 0.1667, 0.6667, 0.2508], ["H", 0.3333, 0.0, 0.2508], ["H", 0.1667, 0.1667, 0.2508], ["H", 0.3333, 0.5, 0.2508], ["H", 0.5, 0.8333, 0.2508], ["H", 0.5, 0.3333, 0.2508], ["H", 0.6667, 0.6667, 0.2508], ["H", 0.8333, 0.0, 0.2508], ["H", 0.6667, 0.1667, 0.2508], ["H", 0.8333, 0.5, 0.2508], ["H", 0.0, 0.8333, 0.2508], ["H", 0.0, 0.3333, 0.2508], ["Y", 0.5952, 0.7613, 0.8192], ["O", 0.8412, 0.4413, 0.9082], ["O", 0.2987, 0.9027, 0.6763], ["Y", 0.5026, 0.547, 0.7062], ["Mg", 0.6882, 0.1418, 0.7037], ["Y", 0.3231, 0.3373, 0.9372], ["N", 0.4017, 0.1043, 0.7939], ["N", 0.8622, 0.0997, 0.7318], ["Y", 0.3366, 0.5085, 0.6449], ["O", 0.0077, 0.4904, 0.62], ["N", 0.8068, 0.0416, 0.9029], ["N", 0.2202, 0.5748, 0.809], ["Mg", 0.4555, 0.2398, 0.7015], ["Mg", 0.978, 0.6344, 0.8933], ["N", 0.8149, 0.8718, 0.7896], ["N", 0.3709, 0.3525, 0.6763], ["O", 0.6777, 0.3207, 0.6169], ["Y", 0.1168, 0.3998, 0.7092], ["Y", 0.4963, 0.1623, 0.937], ["N", 0.4116, 0.8047, 0.8526], ["O", 0.1756, 0.8861, 0.8396], ["Y", 0.2452, 0.1207, 0.8267], ["O", 0.7241, 0.9527, 0.8451], ["N", 0.3261, 0.6596, 0.961], ["Mg", 0.3336, 0.9916, 0.6361], ["O", 0.8153, 0.1578, 0.6186], ["O", 0.0043, 0.498, 0.9642], ["Mg", 0.2818, 0.8715, 0.8736], ["Mg", 0.3835, 0.0083, 0.7544], ["Mg", 0.0391, 0.6556, 0.7527], ["O", 0.4972, 0.5115, 0.6172], ["O", 0.9952, 0.0038, 0.6199], ["O", 0.9185, 0.6234, 0.7902], ["Y", 0.7886, 0.8364, 0.8823], ["N", 0.597, 0.4488, 0.7356], ["O", 0.8369, 0.1842, 0.9656], ["Mg", 0.8799, 0.0556, 0.6894], ["Y", 0.1703, 0.1614, 0.65], ["Mg", 0.8412, 0.3441, 0.945], ["N", 0.9641, 0.4593, 0.7314], ["O", 0.6852, 0.6051, 0.6759], ["O", 0.9879, 0.0057, 0.964], ["Y", 0.2405, 0.5709, 0.8659], ["Y", 0.6072, 0.0286, 0.8729], ["Mg", 0.1539, 0.485, 0.9439], ["N", 0.8175, 0.2391, 0.7966], ["N", 0.1597, 0.8504, 0.963], ["N", 0.6237, 0.2489, 0.8543], ["O", 0.3366, 0.1766, 0.964], ["Y", 0.298, 0.8213, 0.9375], ["N", 0.3513, 0.1803, 0.6234], ["O", 0.8317, 0.6763, 0.9656], ["O", 0.4248, 0.9918, 0.9024], ["Y", 0.3259, 0.8385, 0.8123], ["Y", 0.1414, 0.6776, 0.6486], ["O", 0.5039, 0.8455, 0.7863], ["O", 0.2533, 0.7882, 0.7439], ["Y", 0.9739, 0.4622, 0.8126], ["O", 0.5358, 0.7449, 0.7318], ["O", 0.9527, 0.7844, 0.7399], ["O", 0.0112, 0.9782, 0.6807], ["O", 0.5126, 0.0095, 0.6195], ["Y", 0.5269, 0.7015, 0.9398], ["Y", 0.5529, 0.4227, 0.8657], ["O", 0.0175, 0.0393, 0.8537], ["Mg", 0.6531, 0.9397, 0.7539], ["Y", 0.4292, 0.8375, 0.7024], ["Y", 0.7008, 0.5263, 0.9331], ["Mg", 0.9836, 0.3102, 0.6346], ["O", 0.6913, 0.8261, 0.6193], ["O", 0.1956, 0.4089, 0.9063], ["O", 0.9169, 0.7652, 0.9073], ["O", 0.4838, 0.5445, 0.7891], ["Y", 0.1205, 0.8846, 0.7043], ["Y", 0.7331, 0.6386, 0.7663], ["Y", 0.5736, 0.4005, 0.645], ["O", 0.1642, 0.3304, 0.6193], ["O", 0.6849, 0.8581, 0.966], ["O", 0.9409, 0.574, 0.8517], ["Mg", 0.2728, 0.4098, 0.8105], ["N", 0.6683, 0.3385, 0.9615], ["N", 0.1398, 0.8352, 0.622], ["O", 0.714, 0.6655, 0.845], ["O", 0.2957, 0.1063, 0.7303], ["O", 0.2929, 0.4326, 0.739], ["O", 0.9839, 0.687, 0.6792], ["O", 0.4895, 0.9917, 0.9643], ["O", 0.6034, 0.6363, 0.9015], ["Mg", 0.6142, 0.1997, 0.8106], ["O", 0.5451, 0.0249, 0.732], ["O", 0.4907, 0.3328, 0.9092], ["N", 0.1451, 0.1901, 0.7921], ["O", 0.1797, 0.6903, 0.8964], ["O", 0.8039, 0.6236, 0.617], ["Mg", 0.868, 0.2702, 0.7551], ["Y", 0.7988, 0.497, 0.7027], ["Y", 0.8753, 0.7895, 0.6468], ["Mg", 0.9898, 0.8415, 0.9463], ["Mg", 0.6679, 0.1718, 0.6425], ["Y", 0.3775, 0.298, 0.7617], ["O", 0.1611, 0.3334, 0.9656], ["Mg", 0.8286, 0.3707, 0.869], ["Y", 0.3539, 0.6328, 0.7641], ["O", 0.342, 0.3552, 0.8458], ["O", 0.2902, 0.6013, 0.6858], ["Y", 0.9366, 0.755, 0.8277], ["O", 0.0141, 0.2544, 0.6722], ["O", 0.6443, 0.9787, 0.6748], ["O", 0.9948, 0.3383, 0.8538], ["Mg", 0.8345, 0.0293, 0.9458], ["Mg", 0.5544, 0.8661, 0.6368], ["N", 0.3468, 0.6957, 0.6236], ["Y", 0.9883, 0.0113, 0.7572], ["Y", 0.9017, 0.0997, 0.8166], ["N", 0.5059, 0.5114, 0.961], ["Y", 0.0209, 0.2003, 0.8839], ["N", 0.6504, 0.2811, 0.68]]}, "structure_after_r2scan": {"lattice_angstrom": [[9.228, 5.328, 0.0], [-9.228, 5.328, 0.0], [0.0, 0.0, 46.942]], "sites_fractional": [["Si", 0.0014, 0.498, 0.584], ["Si", 0.1595, 0.8327, 0.5858], ["Si", 0.9987, 0.9978, 0.5845], ["Si", 0.1677, 0.3304, 0.5828], ["Si", 0.3356, 0.6733, 0.5868], ["Si", 0.339, 0.1688, 0.5868], ["Si", 0.501, 0.5014, 0.5826], ["Si", 0.6751, 0.8291, 0.5839], ["Si", 0.5021, 0.0011, 0.5833], ["Si", 0.6705, 0.3308, 0.5826], ["Si", 0.8298, 0.6564, 0.5827], ["Si", 0.8276, 0.1595, 0.5833], ["C", 0.1671, 0.6675, 0.5718], ["C", 0.333, 0.9987, 0.5718], ["C", 0.1691, 0.1645, 0.5715], ["C", 0.3322, 0.5018, 0.5713], ["C", 0.5053, 0.8338, 0.5719], ["C", 0.5026, 0.334, 0.5709], ["C", 0.6674, 0.6634, 0.5694], ["C", 0.8346, 0.9984, 0.5702], ["C", 0.6659, 0.1638, 0.5693], ["C", 0.8364, 0.4956, 0.5695], ["C", 0.9952, 0.8302, 0.5707], ["C", 0.9989, 0.3291, 0.5711], ["Si", 0.1669, 0.6671, 0.531], ["Si", 0.333, 0.9998, 0.531], ["Si", 0.1673, 0.1659, 0.5307], ["Si", 0.3328, 0.5008, 0.5305], ["Si", 0.5008, 0.8331, 0.5308], ["Si", 0.5001, 0.333, 0.5304], ["Si", 0.6669, 0.6664, 0.5297], ["Si", 0.8335, 0.9995, 0.5301], ["Si", 0.6663, 0.1659, 0.5296], ["Si", 0.8342, 0.4994, 0.5298], ["Si", 0.9991, 0.8328, 0.5305], ["Si", 0.9995, 0.3325, 0.5303], ["C", 0.1667, 0.5, 0.5169], ["C", 0.3333, 0.8333, 0.5169], ["C", 0.1667, 1.0, 0.5169], ["C", 0.3333, 0.3333, 0.5169], ["C", 0.5, 0.6667, 0.5169], ["C", 0.5, 0.1667, 0.5169], ["C", 0.6667, 0.5, 0.5169], ["C", 0.8333, 0.8333, 0.5169], ["C", 0.6667, 1.0, 0.5169], ["C", 0.8333, 0.3333, 0.5169], ["C", 0.0, 0.6667, 0.5169], ["C", 0.0, 0.1667, 0.5169], ["Si", 0.1667, 0.5, 0.4765], ["Si", 0.3333, 0.8333, 0.4765], ["Si", 0.1667, 1.0, 0.4765], ["Si", 0.3333, 0.3333, 0.4765], ["Si", 0.5, 0.6667, 0.4765], ["Si", 0.5, 0.1667, 0.4765], ["Si", 0.6667, 0.5, 0.4765], ["Si", 0.8333, 0.8333, 0.4765], ["Si", 0.6667, 1.0, 0.4765], ["Si", 0.8333, 0.3333, 0.4765], ["Si", 0.0, 0.6667, 0.4765], ["Si", 0.0, 0.1667, 0.4765], ["C", 0.1667, 0.6667, 0.4631], ["C", 0.3333, 0.0, 0.4631], ["C", 0.1667, 0.1667, 0.4631], ["C", 0.3333, 0.5, 0.4631], ["C", 0.5, 0.8333, 0.4631], ["C", 0.5, 0.3333, 0.4631], ["C", 0.6667, 0.6667, 0.4631], ["C", 0.8333, 0.0, 0.4631], ["C", 0.6667, 0.1667, 0.4631], ["C", 0.8333, 0.5, 0.4631], ["C", 0.0, 0.8333, 0.4631], ["C", 0.0, 0.3333, 0.4631], ["Si", 0.1667, 0.6667, 0.4229], ["Si", 0.3333, 0.0, 0.4229], ["Si", 0.1667, 0.1667, 0.4229], ["Si", 0.3333, 0.5, 0.4229], ["Si", 0.5, 0.8333, 0.4229], ["Si", 0.5, 0.3333, 0.4229], ["Si", 0.6667, 0.6667, 0.4229], ["Si", 0.8333, 0.0, 0.4229], ["Si", 0.6667, 0.1667, 0.4229], ["Si", 0.8333, 0.5, 0.4229], ["Si", 0.0, 0.8333, 0.4229], ["Si", 0.0, 0.3333, 0.4229], ["C", 1.0, 0.5, 0.4096], ["C", 0.1667, 0.8333, 0.4096], ["C", 0.0, 0.0, 0.4096], ["C", 0.1667, 0.3333, 0.4096], ["C", 0.3333, 0.6667, 0.4096], ["C", 0.3333, 0.1667, 0.4096], ["C", 0.5, 0.5, 0.4096], ["C", 0.6667, 0.8333, 0.4096], ["C", 0.5, 1.0, 0.4096], ["C", 0.6667, 0.3333, 0.4096], ["C", 0.8333, 0.6667, 0.4096], ["C", 0.8333, 0.1667, 0.4096], ["Si", 1.0, 0.5, 0.3692], ["Si", 0.1667, 0.8333, 0.3692], ["Si", 0.0, 0.0, 0.3692], ["Si", 0.1667, 0.3333, 0.3692], ["Si", 0.3333, 0.6667, 0.3692], ["Si", 0.3333, 0.1667, 0.3692], ["Si", 0.5, 0.5, 0.3692], ["Si", 0.6667, 0.8333, 0.3692], ["Si", 0.5, 1.0, 0.3692], ["Si", 0.6667, 0.3333, 0.3692], ["Si", 0.8333, 0.6667, 0.3692], ["Si", 0.8333, 0.1667, 0.3692], ["C", 0.1667, 0.6667, 0.3558], ["C", 0.3333, 0.0, 0.3558], ["C", 0.1667, 0.1667, 0.3558], ["C", 0.3333, 0.5, 0.3558], ["C", 0.5, 0.8333, 0.3558], ["C", 0.5, 0.3333, 0.3558], ["C", 0.6667, 0.6667, 0.3558], ["C", 0.8333, 0.0, 0.3558], ["C", 0.6667, 0.1667, 0.3558], ["C", 0.8333, 0.5, 0.3558], ["C", 0.0, 0.8333, 0.3558], ["C", 0.0, 0.3333, 0.3558], ["H", 0.1667, 0.6667, 0.333], ["H", 0.3333, 0.0, 0.333], ["H", 0.1667, 0.1667, 0.333], ["H", 0.3333, 0.5, 0.333], ["H", 0.5, 0.8333, 0.333], ["H", 0.5, 0.3333, 0.333], ["H", 0.6667, 0.6667, 0.333], ["H", 0.8333, 0.0, 0.333], ["H", 0.6667, 0.1667, 0.333], ["H", 0.8333, 0.5, 0.333], ["H", 0.0, 0.8333, 0.333], ["H", 0.0, 0.3333, 0.333], ["Si", 0.0011, 0.5034, 0.9997], ["Si", 0.1642, 0.8365, 0.9986], ["Si", 0.9984, 0.0024, 0.9992], ["Si", 0.1638, 0.3327, 0.0009], ["Si", 0.3304, 0.6644, 0.9984], ["Si", 0.3328, 0.1672, 0.0], ["Si", 0.4995, 0.5019, 0.9986], ["Si", 0.6694, 0.838, 0.0013], ["Si", 0.4977, 0.9978, 0.9998], ["Si", 0.6644, 0.3338, 0.9985], ["Si", 0.8322, 0.6683, 0.0006], ["Si", 0.8328, 0.1717, 0.0007], ["C", 0.1668, 0.6695, 0.0126], ["C", 0.333, 0.0013, 0.013], ["C", 0.1657, 0.1664, 0.0129], ["C", 0.3323, 0.4999, 0.0129], ["C", 0.4984, 0.832, 0.0128], ["C", 0.4991, 0.3351, 0.0127], ["C", 0.6655, 0.6682, 0.0132], ["C", 0.8346, 0.0049, 0.0136], ["C", 0.6639, 0.1667, 0.0129], ["C", 0.8326, 0.5007, 0.0127], ["C", 0.998, 0.8358, 0.0132], ["C", 0.9996, 0.3362, 0.0138], ["Si", 0.1668, 0.6671, 0.0531], ["Si", 0.3333, 0.0002, 0.0533], ["Si", 0.1664, 0.1662, 0.0535], ["Si", 0.3334, 0.5002, 0.0533], ["Si", 0.4991, 0.8326, 0.0534], ["Si", 0.5, 0.3337, 0.0532], ["Si", 0.666, 0.6664, 0.0535], ["Si", 0.8338, 0.0009, 0.0538], ["Si", 0.6658, 0.1666, 0.0533], ["Si", 0.8332, 0.4999, 0.0532], ["Si", 0.9998, 0.8339, 0.0534], ["Si", 0.9999, 0.3341, 0.0538], ["C", 0.1667, 0.5, 0.0669], ["C", 0.3333, 0.8333, 0.0669], ["C", 0.1667, 1.0, 0.0669], ["C", 0.3333, 0.3333, 0.0669], ["C", 0.5, 0.6667, 0.0669], ["C", 0.5, 0.1667, 0.0669], ["C", 0.6667, 0.5, 0.0669], ["C", 0.8333, 0.8333, 0.0669], ["C", 0.6667, 1.0, 0.0669], ["C", 0.8333, 0.3333, 0.0669], ["C", 0.0, 0.6667, 0.0669], ["C", 0.0, 0.1667, 0.0669], ["Si", 0.1667, 0.5, 0.1073], ["Si", 0.3333, 0.8333, 0.1073], ["Si", 0.1667, 1.0, 0.1073], ["Si", 0.3333, 0.3333, 0.1073], ["Si", 0.5, 0.6667, 0.1073], ["Si", 0.5, 0.1667, 0.1073], ["Si", 0.6667, 0.5, 0.1073], ["Si", 0.8333, 0.8333, 0.1073], ["Si", 0.6667, 1.0, 0.1073], ["Si", 0.8333, 0.3333, 0.1073], ["Si", 0.0, 0.6667, 0.1073], ["Si", 0.0, 0.1667, 0.1073], ["C", 0.1667, 0.6667, 0.1207], ["C", 0.3333, 0.0, 0.1207], ["C", 0.1667, 0.1667, 0.1207], ["C", 0.3333, 0.5, 0.1207], ["C", 0.5, 0.8333, 0.1207], ["C", 0.5, 0.3333, 0.1207], ["C", 0.6667, 0.6667, 0.1207], ["C", 0.8333, 0.0, 0.1207], ["C", 0.6667, 0.1667, 0.1207], ["C", 0.8333, 0.5, 0.1207], ["C", 0.0, 0.8333, 0.1207], ["C", 0.0, 0.3333, 0.1207], ["Si", 0.1667, 0.6667, 0.1609], ["Si", 0.3333, 0.0, 0.1609], ["Si", 0.1667, 0.1667, 0.1609], ["Si", 0.3333, 0.5, 0.1609], ["Si", 0.5, 0.8333, 0.1609], ["Si", 0.5, 0.3333, 0.1609], ["Si", 0.6667, 0.6667, 0.1609], ["Si", 0.8333, 0.0, 0.1609], ["Si", 0.6667, 0.1667, 0.1609], ["Si", 0.8333, 0.5, 0.1609], ["Si", 0.0, 0.8333, 0.1609], ["Si", 0.0, 0.3333, 0.1609], ["C", 1.0, 0.5, 0.1742], ["C", 0.1667, 0.8333, 0.1742], ["C", 0.0, 0.0, 0.1742], ["C", 0.1667, 0.3333, 0.1742], ["C", 0.3333, 0.6667, 0.1742], ["C", 0.3333, 0.1667, 0.1742], ["C", 0.5, 0.5, 0.1742], ["C", 0.6667, 0.8333, 0.1742], ["C", 0.5, 1.0, 0.1742], ["C", 0.6667, 0.3333, 0.1742], ["C", 0.8333, 0.6667, 0.1742], ["C", 0.8333, 0.1667, 0.1742], ["Si", 1.0, 0.5, 0.2145], ["Si", 0.1667, 0.8333, 0.2145], ["Si", 0.0, 0.0, 0.2145], ["Si", 0.1667, 0.3333, 0.2145], ["Si", 0.3333, 0.6667, 0.2145], ["Si", 0.3333, 0.1667, 0.2145], ["Si", 0.5, 0.5, 0.2145], ["Si", 0.6667, 0.8333, 0.2145], ["Si", 0.5, 1.0, 0.2145], ["Si", 0.6667, 0.3333, 0.2145], ["Si", 0.8333, 0.6667, 0.2145], ["Si", 0.8333, 0.1667, 0.2145], ["C", 0.1667, 0.6667, 0.228], ["C", 0.3333, 0.0, 0.228], ["C", 0.1667, 0.1667, 0.228], ["C", 0.3333, 0.5, 0.228], ["C", 0.5, 0.8333, 0.228], ["C", 0.5, 0.3333, 0.228], ["C", 0.6667, 0.6667, 0.228], ["C", 0.8333, 0.0, 0.228], ["C", 0.6667, 0.1667, 0.228], ["C", 0.8333, 0.5, 0.228], ["C", 0.0, 0.8333, 0.228], ["C", 0.0, 0.3333, 0.228], ["H", 0.1667, 0.6667, 0.2508], ["H", 0.3333, 0.0, 0.2508], ["H", 0.1667, 0.1667, 0.2508], ["H", 0.3333, 0.5, 0.2508], ["H", 0.5, 0.8333, 0.2508], ["H", 0.5, 0.3333, 0.2508], ["H", 0.6667, 0.6667, 0.2508], ["H", 0.8333, 0.0, 0.2508], ["H", 0.6667, 0.1667, 0.2508], ["H", 0.8333, 0.5, 0.2508], ["H", 0.0, 0.8333, 0.2508], ["H", 0.0, 0.3333, 0.2508], ["Y", 0.5824, 0.7517, 0.8211], ["O", 0.8367, 0.4349, 0.9089], ["O", 0.2972, 0.897, 0.6775], ["Y", 0.4928, 0.5332, 0.7069], ["Mg", 0.6849, 0.1348, 0.7052], ["Y", 0.3213, 0.3326, 0.9379], ["N", 0.4039, 0.1055, 0.7936], ["N", 0.8549, 0.0962, 0.7309], ["Y", 0.3353, 0.5037, 0.6447], ["O", 0.0061, 0.4885, 0.6196], ["N", 0.8039, 0.0347, 0.9027], ["N", 0.2135, 0.5585, 0.8113], ["Mg", 0.4459, 0.2244, 0.701], ["Mg", 0.9783, 0.6279, 0.8947], ["N", 0.8077, 0.8693, 0.7873], ["N", 0.3636, 0.3397, 0.6768], ["O", 0.6781, 0.3208, 0.6171], ["Y", 0.1141, 0.3947, 0.7091], ["Y", 0.4937, 0.1563, 0.9373], ["N", 0.4122, 0.7938, 0.8517], ["O", 0.1757, 0.8778, 0.8388], ["Y", 0.2458, 0.1133, 0.8269], ["O", 0.7229, 0.9457, 0.8448], ["N", 0.328, 0.657, 0.961], ["Mg", 0.3357, 0.991, 0.6364], ["O", 0.8151, 0.1544, 0.6185], ["O", 0.0035, 0.496, 0.9643], ["Mg", 0.2812, 0.8591, 0.873], ["Mg", 0.3767, 0.9966, 0.7551], ["Mg", 0.0295, 0.6486, 0.7553], ["O", 0.4986, 0.5093, 0.6176], ["O", 0.992, 0.9986, 0.6196], ["O", 0.9076, 0.6114, 0.7918], ["Y", 0.7869, 0.8296, 0.8824], ["N", 0.5958, 0.443, 0.7362], ["O", 0.8359, 0.1807, 0.9656], ["Mg", 0.876, 0.0557, 0.6884], ["Y", 0.1647, 0.1541, 0.649], ["Mg", 0.8394, 0.3409, 0.9461], ["N", 0.9649, 0.4582, 0.7319], ["O", 0.6746, 0.5971, 0.6761], ["O", 0.9877, 0.0024, 0.9637], ["Y", 0.2345, 0.5565, 0.8658], ["Y", 0.6055, 0.0217, 0.8727], ["Mg", 0.1531, 0.4814, 0.9446], ["N", 0.8161, 0.2295, 0.7966], ["N", 0.1598, 0.8461, 0.9627], ["N", 0.6239, 0.2412, 0.8542], ["O", 0.3359, 0.1733, 0.9641], ["Y", 0.2969, 0.8162, 0.9377], ["N", 0.3509, 0.1791, 0.6235], ["O", 0.8304, 0.6727, 0.9654], ["O", 0.4226, 0.9846, 0.9017], ["Y", 0.3148, 0.8228, 0.8102], ["Y", 0.1356, 0.6755, 0.6473], ["O", 0.5033, 0.8355, 0.7872], ["O", 0.2425, 0.7754, 0.7591], ["Y", 0.9671, 0.4492, 0.8142], ["O", 0.5294, 0.7345, 0.7321], ["O", 0.9503, 0.7785, 0.7401], ["O", 0.0027, 0.9728, 0.6805], ["O", 0.5124, 0.009, 0.6195], ["Y", 0.5265, 0.6983, 0.9395], ["Y", 0.5514, 0.4159, 0.8663], ["O", 0.0174, 0.0318, 0.8531], ["Mg", 0.6489, 0.9284, 0.7546], ["Y", 0.4425, 0.8331, 0.6992], ["Y", 0.6955, 0.5186, 0.9344], ["Mg", 0.9832, 0.3088, 0.6339], ["O", 0.691, 0.8227, 0.619], ["O", 0.1913, 0.4002, 0.9063], ["O", 0.926, 0.7697, 0.9062], ["O", 0.4775, 0.5321, 0.7897], ["Y", 0.1085, 0.8761, 0.7029], ["Y", 0.7251, 0.6327, 0.7676], ["Y", 0.5651, 0.3893, 0.6452], ["O", 0.1636, 0.3275, 0.6192], ["O", 0.682, 0.8525, 0.966], ["O", 0.9395, 0.5668, 0.8529], ["Mg", 0.2716, 0.3994, 0.8107], ["N", 0.6636, 0.3325, 0.9618], ["N", 0.1446, 0.8383, 0.6219], ["O", 0.7112, 0.659, 0.8448], ["O", 0.2897, 0.0931, 0.7305], ["O", 0.2853, 0.4213, 0.7395], ["O", 0.9768, 0.6793, 0.6791], ["O", 0.4874, 0.9872, 0.9643], ["O", 0.6047, 0.6306, 0.9014], ["Mg", 0.6125, 0.1911, 0.8107], ["O", 0.5324, 0.0058, 0.7314], ["O", 0.4857, 0.3254, 0.909], ["N", 0.143, 0.1789, 0.7919], ["O", 0.1796, 0.6803, 0.8962], ["O", 0.8109, 0.6269, 0.617], ["Mg", 0.8694, 0.267, 0.7553], ["Y", 0.7926, 0.4912, 0.7031], ["Y", 0.8574, 0.7853, 0.6464], ["Mg", 0.9889, 0.8375, 0.9464], ["Mg", 0.6698, 0.1707, 0.642], ["Y", 0.3755, 0.286, 0.7622], ["O", 0.1601, 0.3299, 0.9658], ["Mg", 0.8261, 0.3627, 0.8704], ["Y", 0.3477, 0.6233, 0.7646], ["O", 0.3405, 0.3469, 0.8462], ["O", 0.2942, 0.5941, 0.6868], ["Y", 0.9342, 0.7434, 0.8294], ["O", 0.0121, 0.2543, 0.6718], ["O", 0.6461, 0.9713, 0.6743], ["O", 0.9898, 0.3296, 0.8551], ["Mg", 0.8323, 0.0247, 0.9464], ["Mg", 0.5521, 0.8628, 0.6346], ["N", 0.3446, 0.6911, 0.624], ["Y", 0.9836, 0.0048, 0.7561], ["Y", 0.8991, 0.0866, 0.816], ["N", 0.5048, 0.5084, 0.9612], ["Y", 0.0207, 0.1914, 0.8841], ["N", 0.6464, 0.2716, 0.6808]]}, "definitions": "The barrier for holes is the channel's valence edge less the insulator's, and that for electrons is the insulator's conduction edge less the channel's. By our own rule, the glass's valence edge passes over one filled level for every 20 anions, which in oxides usually puts it 0.2 to 0.7 eV under the highest, and with nitrogen can put it further. Its conduction edge passes over up to as many empty levels that are spread over fewer than ten atoms.", "run_times": ["r²SCAN and HSE06 on the channel's crystal (8 atoms): 8 s on 16 vCPUs (Intel Xeon).", "melt, quench and vibrations of the glass with PET-MAD, 6 runs (113 atoms): 2,577 to 2,895 s each on 4 vCPUs (AMD EPYC).", "r²SCAN relaxation of the glass in the DFT code, 6 runs (113 atoms): 179 to 1,314 s each on 16 vCPUs (AMD EPYC, Intel Xeon).", "levels of the glass in the DFT code, once with HSE06 and twice with dielectric-dependent PBE0, 6 runs (113 atoms): 265 to 490 s each on 16 vCPUs (AMD EPYC).", "melt and quench of the insulator on the channel with PET-MAD, 10 runs (285 atoms): 1,412 to 2,298 s each on 16 vCPUs (AMD EPYC).", "r²SCAN relaxation of the stack in the DFT code, 10 runs (381 atoms): 290 to 778 s each on 16 vCPUs (AMD EPYC, Intel Xeon)."]}